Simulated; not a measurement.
{"formula": "Sc2TeS2", "space_group": "Immm", "property": "phonon spectrum", "method": {"name": "harmonic phonons by finite displacements in r²SCAN+rVV10", "program": "The DFT code for the forces and phonopy 4.13 for the interpolation, with our own scripts for the force constants and sums", "known_error": "In our tests of r²SCAN on insulators without moments, the highest optical frequency at Γ, without any longitudinal shift, was typically 1.3% from the measured one (91 crystals) and the entropy at 298 K 1.2% (62), with nine in ten within about 6 and 4%, but one soft polar mode was 30% too low."}, "notes": ["The force constants are from frozen waves at 12 distinct wavevectors, on a superlattice that is at least 12 Å across.", "The LO–TO splitting is from Born charges and ε∞ found by perturbation theory with r²SCAN.", "The optical frequencies at Γ are without the shift of the longitudinal modes.", "The sums over the modes are given whether or not the crystal survives to each temperature, and leave out anharmonicity and thermal expansion.", "An instability between the calculated wavevectors could be missed, as could a weak one to a uniform strain.", "The Debye temperature is that of a Debye spectrum with the same mean frequency, and can lie far from the usual one, which rests on the sound waves.", "The dispersion's lines are in the reciprocal axes of the conventional cell, and run from Γ up to the wave that doubles the primitive cell. A point with * is interpolated, which is least sure for the lowest branches, and can make a real mode imaginary. At ζ = 0 the longitudinal modes have their shift for that direction.", "Wavevectors q are in the reciprocal axes of the conventional cell.", "The values leave out spin–orbit coupling.", "The remaining notes are on the crystal's structure and ground state.", "Without spin–orbit coupling, a narrow gap in r²SCAN+rVV10 of a compound of Sb, Te, Hg or Tl can be too wide as well as too narrow."], "values": {"has_imaginary_modes": false, "highest_frequency_cm-1": 416, "optical_frequencies_at_gamma_cm-1": [54, 138, 146, 152, 184, 186, 237, 253, 260, 287, 293, 338], "highest_longitudinal_frequency_at_gamma_cm-1": 416, "frequencies_at_zone_boundary_cm-1": {"q = (0, 1/2, 1/2)": [23, 71, 72, 130, 151, 161, 175, 213, 223, 244, 246, 286, 315, 343, 357], "q = (1/2, 1/2, 0)": [23, 97, 118, 150, 157, 175, 182, 222, 223, 237, 238, 292, 313, 335, 337], "q = (1/2, 0, 1/2)": [31, 82, 121, 125, 129, 143, 162, 182, 188, 258, 260, 266, 289, 312, 314], "q = (0, 0, 1)": [40, 51, 80, 90, 95, 140, 149, 160, 201, 242, 250, 293, 293, 329, 337]}, "dispersion_cm-1": {"(ζ, 0, 0)": {"ζ = 0": [0, 0, 0, 54, 146, 150, 152, 184, 186, 253, 260, 287, 293, 335, 338], "ζ = 1/4*": [35, 76, 96, 97, 144, 148, 151, 178, 181, 253, 262, 265, 310, 326, 327], "ζ = 1/2": [31, 86, 115, 125, 129, 142, 174, 178, 185, 258, 261, 266, 288, 313, 314], "ζ = 3/4*": [36, 73, 77, 101, 139, 151, 162, 187, 204, 251, 261, 275, 276, 309, 326], "ζ = 1": [40, 51, 80, 90, 95, 140, 149, 160, 201, 242, 250, 293, 293, 329, 337]}, "(0, ζ, 0)": {"ζ = 0": [0, 0, 0, 57, 138, 146, 152, 184, 186, 237, 253, 260, 287, 338, 416], "ζ = 1/4*": [32, 36, 51, 133, 140, 143, 178, 179, 206, 237, 253, 266, 295, 339, 402], "ζ = 1/2": [30, 70, 71, 130, 151, 160, 176, 212, 222, 244, 246, 289, 312, 344, 356], "ζ = 3/4*": [35, 77, 89, 112, 135, 142, 157, 185, 201, 240, 250, 272, 299, 350, 357], "ζ = 1": [40, 51, 80, 90, 95, 140, 149, 160, 201, 242, 250, 293, 293, 329, 337]}, "(0, 0, ζ)": {"ζ = 0": [0, 0, 0, 54, 138, 146, 152, 184, 199, 237, 253, 287, 293, 333, 338], "ζ = 1/4*": [14, 23, 30, 54, 131, 151, 152, 178, 200, 238, 252, 288, 293, 332, 338], "ζ = 1/2": [27, 45, 53, 58, 118, 151, 156, 165, 202, 239, 252, 290, 293, 331, 337], "ζ = 3/4*": [37, 52, 65, 83, 103, 149, 149, 159, 202, 241, 251, 292, 293, 330, 337], "ζ = 1": [40, 51, 80, 90, 95, 140, 149, 160, 201, 242, 250, 293, 293, 329, 337]}}, "density_of_states": {"bin_width_cm-1": 25, "percent_of_modes": [1, 7, 3, 8, 5, 8, 14, 10, 5, 7, 11, 8, 3, 8, 3, 0, 0]}, "mean_frequency_cm-1": 196, "mean_frequency_by_element_cm-1": {"Sc": 201, "Te": 92, "S": 243}, "debye_temperature_of_the_mean_frequency_K": 377, "widest_gap_cm-1": 6, "branch_groups": [{"branches": 9, "range_cm-1": [0, 231], "kinetic_energy_percent": {"Sc": 42, "Te": 33, "S": 25}}, {"branches": 6, "range_cm-1": [237, 416], "kinetic_energy_percent": {"S": 63, "Sc": 37}}], "zero_point_energy_meV_per_atom": 36.5, "vibrational_free_energy_meV_per_atom": {"50 K": 36, "100 K": 32, "200 K": 15, "298 K": -13, "600 K": -140, "1000 K": -368}, "vibrational_entropy_J_per_K_mol_atoms": {"50 K": 3.9, "100 K": 10.5, "200 K": 22.7, "298 K": 31.4, "600 K": 48.1, "1000 K": 60.6}, "isochoric_heat_capacity_J_per_K_mol_atoms": {"50 K": 6.0, "100 K": 13.7, "200 K": 20.7, "298 K": 22.9, "600 K": 24.4, "1000 K": 24.7}, "isochoric_specific_heat_at_298_K_J_per_g_K": 0.406, "mean_on_site_force_constant_N_per_m": {"Sc": 123, "Te": 90, "S": 123}, "rms_displacement_along_one_axis_at_298_K_Å": {"Sc": 0.091, "Te": 0.158, "S": 0.089}, "rms_displacement_along_one_axis_at_0_K_Å": {"Sc": 0.048, "Te": 0.048, "S": 0.051}, "rms_displacement_by_axis_at_298_K_Å": {"Sc": {"a": 0.088, "b": 0.083, "c": 0.101}, "Te": {"a": 0.082, "b": 0.247, "c": 0.084}, "S": {"a": 0.09, "b": 0.073, "c": 0.102}}}, "structure": {"cell": {"a": 3.9, "b": 5.079, "c": 12.531}, "sites": [["Sc", "4i", 0, 0, 0.1707], ["Te", "2b", 0, 0.5, 0.5], ["S", "4j", 0.5, 0, 0.3044]], "relaxed_in": "r²SCAN+rVV10", "starting_structure": "a calculated one, made by putting other elements into a structure from the Materials Project or the Crystallography Open Database and relaxing it with the learned potential PET-OMat"}, "ground_state": {"method": "r²SCAN+rVV10", "program": "dft", "energy_above_hull_meV_per_atom": 25, "magnetic_order": "none"}, "notes_on_the_results": {"notes": ["The zone's boundary is listed only where a wave doubles the cell. The softest mode there has 92% of its kinetic energy on Te, and moves the atoms mostly along b. Te moves furthest."]}, "run_times": {"this_property": ["r²SCAN+rVV10 single point, 7 runs (5 atoms, 256 k-points): 14 to 25 s each on 4 vCPUs (AMD EPYC), summing to 2.6 min.", "r²SCAN+rVV10 single point, 47 runs: from 8 s (10 atoms, 128 k-points) to 31 s (20 atoms, 64 k-points) on 16 vCPUs (AMD EPYC), summing to 15 min.", "r²SCAN DFPT permittivity and Born charges with their ground state (5 atoms, 144 k-points, 576-point k-mesh for the density and further k-points of its own for the field's response): 72 s on 4 vCPUs (AMD EPYC).", "phonopy, phonon spectrum and thermal properties from given force constants (5 atoms): 2 s on 4 vCPUs (AMD EPYC).", "phonopy, phonon density of states from given force constants (5 atoms): 2 s on 4 vCPUs (AMD EPYC).", "phonopy, phonon dispersion from given force constants (5 atoms): 1 s on 4 vCPUs (AMD EPYC).", "Together these used 4.3 vCPU-hours."]}}